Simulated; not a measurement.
{"step": "MoI* + H* → Mo* + HI*", "face": "Mo₃Si(110)", "about": "Part of a network of reactions for the thermal atomic layer deposition of Mo3Si on itself. The slab was cut from the crystal at rev-vdW-DF2's lattice (a = 4.891 Å), and is 6.7 Å thick, with its lowest 44% of atoms held and Si outermost. In rev-vdW-DF2 it had the lowest surface energy of 15 endings of 5 low-index faces that aren't polar, each in its smallest cell, at chemical potentials midway between those of the film's equilibria with its two neighbouring solids. In rev-vdW-DF2's tests of this slab with Cl, CO and an adatom, a finer k-mesh than the energies' moved an energy of adsorption by up to 0.008 eV (0.5%), a wider cell (where the site was the same) by 0.005 eV (0.3%), and more held layers by 0.05 eV (3.1%), where the percentages are of those energies' mean size.", "method": "Plane-wave PAW DFT in our DFT code. rev-vdW-DF2 made the structures and vibrations, from starts that learned potentials proposed, and r²SCAN+rVV10, optB88-vdW and RPBE are single points on those structures. optB88-vdW is close kin to rev-vdW-DF2, so their agreement shows little, and RPBE has no dispersion, so it binds large fragments too weakly. A star marks what is adsorbed. Each fragment is alone in its cell on a clean face, where a film that grows is crowded and rough. Energies are electronic, with no zero-point energy unless they say so. The slab is Mo48Si24, with its lowest 32 atoms held, in a cell of 1.35 nm² by 22.5 Å, with a dipole correction. Its k-mesh is 2×2 shifted for structures and 3×3 shifted for energies, which are extrapolated from a Gaussian smearing of 0.2 eV. Each energy had a search for lower electronic states. rev-vdW-DF2's also tested for a magnet, and the other methods have spin only where it found one. Wavenumbers are with the slab held still, so by the reduced mass the stretch of a bond to one of its atoms is too low, by up to about half where that atom is much the lighter. Reactants and products are each at their lowest found, and apart, from runs that aren't among those timed here. Atoms count as bonded within 1.22 times the sum of their covalent radii plus 0.1 Å, and hollows of different stacking aren't told apart.", "search": "The learned potential PET-MAD began 36 scans and 80 guesses with the bonds half made, and refined the lowest. DFT tried 1 of the lowest paths, and a lower one may exist. Moves between sites and conformers are taken to be faster than the step. One calculator jumped between all these structures, which is the likely cause of any warning on its trajectory's energy.", "known_errors": ["Against 15 barriers of small molecules on Ru, Rh, Ir and NiAl, derived from measurements (three are those of functionals that match molecular beams, one of them RPBE), the mean absolute error was 0.41 eV (46% of the mean size) in rev-vdW-DF2, 0.50 (55%) in r²SCAN+rVV10, 0.35 (39%) in optB88-vdW and 0.16 (18%) in RPBE. On average rev-vdW-DF2 put the 7 from the gas 0.56 eV (77%) too low, the 5 splittings on the surface 0.29 eV (31%) too low and the 3 recombinations 0.28 eV (22%) too high. In rev-vdW-DF2, 29 differences between them of over 0.2 eV (0.87 on average) were 58% off, and 86% had the right sign. So rev-vdW-DF2 missed our pass mark (0.2 eV and 25%, with differences under 50% off and 85% right in sign). RPBE met it. Trends between faces are barely tested. No measured case had a halogen, a precursor or a large ligand, or was on Mo or a silicide.", "In all 26 whole reactions that were checked against tabulated enthalpies (of metal halides, carbonyls and RuO₄), all four methods put the way from the gaseous precursor to the film too far uphill, by a mean 1.6 to 1.9 eV a molecule (47% to 57% of the mean size). Their spread doesn't show this error, and how it's shared among the steps is unknown.", "A random 162 steps were searched again on PET-MAD alone, about three times as hard and from another seed. In rev-vdW-DF2 its top was over 0.1 eV lower (about 14% of a typical barrier) in 24, and that much higher in 11. Only 10 of the lower ones were converged saddles that lead to the products, and those were at most 0.5 eV lower.", "As a test of the program alone, VASP made r²SCAN+rVV10 single points on the same structures for 1099 steps of smaller fragments without spin. Its barriers differed from our DFT code's by a mean 0.004 eV (0.6% of their mean size), and by at most 0.03."], "outcome": "On the lowest proposed path DFT found no saddle, and its products relaxed straight back to the reactants. The path may rise further, so the barrier is a lower bound for it. The top is no stationary point: DFT relaxed it with its reacting coordinates held where PET-MAD's path was highest, and with springs on any other bond within the adsorbate that was about to part.", "reaction_energy_eV": {"rev-vdW-DF2": 1.71, "r²SCAN+rVV10": 1.87, "optB88-vdW": 1.71, "RPBE": 1.78, "range": "0.16 eV, 9% of their mean size (0.16 eV without RPBE)", "signs": "agree"}, "in_rev-vdW-DF2": {"apart": {"MoI*": "Mo to 3 Mo and 3 Si", "H*": "H to 3 Mo", "Mo*": "Mo to 3 Mo and 3 Si", "HI*": "I to 1 Mo"}, "along_the_path": {"before": {"eV_against_the_top_on_the_structures_mesh": -1.44, "parting_Mo1–I2_Å": 2.89, "forming_I2–H3_Å": 3.4, "bonded": "Mo to 3 Mo and 3 Si; I to 1 Mo; H to 2 Mo and 1 Si"}, "top": {"eV_against_the_top_on_the_structures_mesh": 0.0, "parting_Mo1–I2_Å": 4.73, "forming_I2–H3_Å": 1.64, "bonded": "Mo to 3 Mo and 3 Si"}}, "at_the_top": {"bonds_to_the_slab_Å": {"Mo1–Mo(s)": [2.36, 2.74, 2.76], "Mo1–Si(s)": [2.55, 2.68, 2.74]}, "own_bonds_Å": {"I2–H3": 1.64}, "bader_charge_e": 0.09, "bader_charges_e": {"Mo1": 0.18, "I2": -0.02, "H3": -0.08}, "work_function_eV": {"clean": 4.7, "with_it": 4.54}, "d_band_centre_of_the_bonded_atoms_when_clean_eV": -0.36, "largest_move_of_a_slab_atom_Å": 0.17, "wavenumbers_cm-1": "317i 179i 1i 32 44 89 154 203 1887", "structure_Å": "Mo1 0.00 0.00 0.79; I2 -0.58 4.11 3.07; H3 0.13 4.83 1.79; Mo(s) -0.65 1.28 -1.56; Mo(s) 1.37 -0.15 -1.58; Mo(s) -1.10 -1.51 -0.65; Si(s) 1.39 2.01 0.06; Si(s) -2.61 0.50 0.13; Si(s) 1.29 -2.26 0.13"}}, "run_times": ["a search for a fragment's poses with the learned potential PET-MAD (74 atoms): 292 s on 16 vCPUs (AMD EPYC).", "a search for a step's saddles with the learned potential PET-MAD (75 atoms): 1,732 s on 16 vCPUs (AMD EPYC).", "rev-vdW-DF2 search for a saddle and its ends in our DFT code, with the learned potential PET-MAD choosing the steps (75 atoms): 1,070 s on 16 vCPUs (AMD EPYC).", "rev-vdW-DF2 relaxation of a slab in our DFT code (72 atoms): 31 s on 16 vCPUs (AMD EPYC).", "rev-vdW-DF2 single point on a slab in our DFT code, with a search for lower electronic states, 3 runs (72 to 75 atoms): 19 to 462 s each on 16 vCPUs (AMD EPYC).", "r²SCAN+rVV10 single point on a slab in our DFT code, with a search for lower electronic states, 2 runs (72 to 75 atoms): 95 to 300 s each on 16 vCPUs (AMD EPYC).", "optB88-vdW single point on a slab in our DFT code, with a search for lower electronic states, 2 runs (72 to 75 atoms): 30 to 88 s each on 16 vCPUs (AMD EPYC).", "RPBE single point on a slab in our DFT code, with a search for lower electronic states, 2 runs (72 to 75 atoms): 39 to 41 s each on 16 vCPUs (AMD EPYC, Intel Xeon).", "rev-vdW-DF2 force constants of an adsorbate by finite differences in our DFT code (75 atoms): 329 s on 16 vCPUs (AMD EPYC)."]}